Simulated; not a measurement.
{"material": "amorphous SiO₂/largely crystalline HfO₂ with an oxide layer of 75% Ag and 25% Mg", "family": "dipole layers between amorphous silica and largely crystalline hafnia", "design": {"dopant": "Mg", "codopant": "Ag", "share": 75}, "added_cations_1e14_per_cm2": {"Ag": 5.44, "Mg": 1.81}, "method": "Learned potentials made this structure. NEP89 quenched the two films, and PET-MAD relaxed them, and then, with every mass set to 25 u, melted the middle of the stack at 5000 K, held it at 3200 K for 4.5 ps, cooled it to 1400 K in 9 ps and then to 100 K, and relaxed it. r²SCAN at 500 eV (PAW, Γ point, dipole correction) then relaxed it for up to 12 steps, towards 0.12 eV/Å. Atoms tagged 0 stayed where the potentials put them, and those tagged 2 moved as one body. The undoped stacks' and crystalline oxides' values were calculated beforehand in the DFT code, with the same PAW files. A threshold shift is the vacuum step of a blank, which is the same stack with a layer of HfO₂, less this stack's.", "check_against_measurements": "This method missed its check: for six elements, differences between mean shifts were 0.32 V off, where 0.25 was allowed and predicting no change gives 0.44. That supports a large change's direction, and not its size. The other quantities are unchecked. No measured shift was compared for Ag.", "limits": "There is no silicon channel, gate metal or fixed charge, and the layer was put at the interface by hand. The potentials have no explicit long-range electrostatics. PET-MAD's energies favour large dipoles more than r²SCAN's do, so it probably exaggerates differences between layers. The slab's free faces can set its gap. The melt's height is fixed by an assumed volume for each oxide, which the added thickness mostly repeats.", "note": "This is one small glass. Its step scatters from glass to glass by 0.6 to 1.2 V, depending on the layer, so only the mean of many is a prediction. A state's shares are as the DFT code divides it among the atoms, and another division would give other shares.", "zero_of_the_shifts": "The blank only adds HfO₂ to HfO₂, which should shift nothing, yet its vacuum step lies 0.26 ± 0.05 V from that of the stack with no layer, for an unknown cause. So the zero of these shifts is unsure by about that much, and those from the blank were mostly more negative than the measured ones.", "threshold_shift_of_all_cells_V": {"mean": -0.831, "standard_error": 0.078, "cells": 123, "mean_from_the_stack_with_no_layer": -0.569}, "r2SCAN": {"vacuum_step_hafnia_less_silica_eV": -1.966, "slab_gap_eV": 2.934, "highest_filled_state_shares": {"O": 0.38, "Si": 0.01, "Hf": 0.02, "Mg": 0.0, "Ag": 0.59}, "lowest_empty_state_shares": {"O": 0.48, "Si": 0.04, "Hf": 0.14, "Mg": 0.01, "Ag": 0.32}, "threshold_shift_V": 0.69, "largest_force_left_eV_per_angstrom": 0.108, "dopants": {"Ag": {"effective_coordination_number": 2.61, "oxygen_bond_angstrom": 2.206, "share_of_its_oxygens_on_Si": 0.29, "share_of_its_oxygens_on_Hf": 0.71}, "Mg": {"effective_coordination_number": 4.2, "oxygen_bond_angstrom": 1.998, "share_of_its_oxygens_on_Si": 0.6, "share_of_its_oxygens_on_Hf": 0.7}}, "Si_O_Si_bridges": 38, "oxygens_on_one_Si": 19, "O_O_bonds": 0}, "structure_from_the_learned_potentials": {"cell_angstrom": [10.5, 10.5, 28.0], "elements": "O O O O O O Si O Si Si Si O O O O O Si Si Si O O O O O O Si Si Si O O O Si O O O O Si O O O O Si O O O O Si Si O O Si Si O O Si O O O O O Si Si Si Si O O O Si O O O Si O O Hf O O Hf Hf Hf O O O Hf O O O O Hf O O O Hf O O Hf O O O O Hf O Hf O O Hf O O O O O O Hf Hf Hf O Hf Hf O O O Hf Hf O Hf O O O Hf O Hf O O O O O O O O Hf Hf O O Hf Mg Ag Ag Ag Ag O Mg O O Ag O O Ag", "tags": "0100011001001011101011011001110111101000011011110111000011000001101010102222111211211221221221212221112212222111221111111222111212112121212222111111111111111", "positions_angstrom": [[2.609, 7.785, 8.081], [9.063, 5.866, 11.615], [5.663, 5.964, 8.298], [4.306, 8.141, 6.132], [8.296, 1.01, 5.969], [2.279, 4.43, 15.154], [4.091, 9.93, 13.655], [8.242, 5.737, 7.292], [5.286, 4.387, 8.231], [0.581, 1.792, 13.931], [10.488, 8.053, 6.246], [6.395, 3.799, 7.222], [5.015, 0.859, 10.102], [2.153, 3.563, 5.512], [5.358, 3.607, 9.642], [1.838, 8.98, 10.115], [3.187, 4.679, 13.791], [8.825, 5.439, 5.806], [1.237, 7.856, 9.024], [3.838, 4.085, 7.569], [6.182, 2.389, 11.807], [4.106, 5.99, 14.042], [0.274, 1.742, 5.802], [9.406, 2.303, 9.613], [4.305, 7.956, 10.685], [6.728, 1.001, 6.299], [0.624, 3.317, 6.046], [6.898, 9.162, 14.067], [8.027, 6.896, 9.479], [9.909, 10.372, 10.648], [6.477, 1.127, 7.927], [6.018, 0.136, 9.065], [1.675, 1.807, 15.235], [7.565, 10.455, 9.653], [3.485, 2.606, 11.15], [6.797, 8.0, 7.316], [10.46, 3.473, 9.143], [1.538, 8.068, 5.728], [9.853, 0.628, 7.997], [2.889, 5.972, 6.057], [6.051, 10.086, 5.875], [3.176, 8.956, 10.983], [1.212, 3.502, 10.197], [4.785, 4.361, 5.152], [8.087, 8.668, 13.08], [2.356, 4.647, 12.39], [5.021, 2.395, 10.707], [9.152, 0.65, 9.508], [9.567, 6.902, 5.508], [9.565, 4.786, 9.316], [8.743, 5.678, 16.522], [9.407, 6.17, 10.079], [9.976, 4.324, 5.477], [4.895, 9.647, 8.197], [7.15, 6.618, 8.11], [6.222, 2.207, 5.315], [3.154, 9.905, 12.272], [0.405, 6.895, 10.053], [7.487, 4.775, 5.043], [0.604, 3.731, 7.601], [3.409, 4.463, 6.035], [5.507, 8.925, 6.878], [6.265, 3.812, 5.601], [2.064, 3.252, 11.546], [5.588, 9.502, 13.145], [0.049, 7.833, 7.898], [10.073, 2.921, 14.522], [2.859, 7.511, 6.497], [0.093, 7.896, 13.045], [9.984, 9.557, 5.897], [1.302, 2.244, 12.553], [9.77, 0.587, 6.39], [8.749, 3.7, 20.943], [1.756, 8.95, 20.95], [7.0, 10.364, 21.428], [3.5, 1.304, 22.957], [4.152, 3.364, 13.867], [1.638, 8.985, 18.889], [3.565, 8.541, 16.596], [5.251, 2.451, 22.531], [6.942, 6.023, 13.509], [9.263, 5.849, 15.003], [3.505, 8.996, 22.908], [3.586, 2.425, 15.52], [7.092, 2.34, 18.327], [1.753, 6.229, 21.14], [7.002, 6.555, 22.952], [4.899, 6.854, 16.948], [7.001, 5.114, 21.427], [1.752, 3.701, 20.946], [2.015, 3.592, 17.461], [5.255, 3.698, 20.944], [3.501, 10.363, 21.431], [6.512, 7.967, 15.167], [8.751, 8.948, 20.946], [6.008, 3.964, 17.948], [0.003, 6.555, 22.954], [5.25, 0.977, 21.142], [7.002, 1.306, 22.953], [4.731, 4.385, 16.257], [0.305, 3.253, 16.364], [5.142, 9.805, 17.211], [8.751, 2.452, 22.528], [3.503, 3.746, 22.902], [4.058, 5.136, 18.885], [1.754, 7.7, 22.532], [1.752, 0.978, 21.142], [0.001, 1.306, 22.955], [3.504, 6.553, 22.953], [4.613, 2.197, 17.414], [9.918, 1.854, 17.38], [6.99, 0.049, 19.383], [0.002, 10.365, 21.431], [3.502, 5.114, 21.426], [8.89, 8.286, 18.825], [7.295, 10.352, 15.065], [5.233, 7.001, 19.052], [5.78, 6.033, 15.167], [10.443, 0.341, 13.798], [0.253, 7.616, 18.942], [6.667, 5.304, 19.243], [5.252, 7.701, 22.528], [1.752, 2.451, 22.53], [0.001, 8.996, 22.906], [5.192, 0.687, 18.601], [3.425, 0.122, 19.351], [6.848, 8.012, 18.72], [8.752, 0.975, 21.14], [8.984, 6.816, 13.305], [5.25, 8.949, 20.943], [3.069, 5.265, 17.091], [10.43, 10.321, 19.359], [5.252, 6.226, 21.138], [1.989, 9.662, 17.06], [6.999, 8.997, 22.903], [4.143, 0.805, 14.491], [7.002, 3.748, 22.904], [9.721, 4.649, 17.259], [10.499, 3.748, 22.901], [0.002, 5.116, 21.428], [8.752, 7.701, 22.531], [8.753, 6.228, 21.14], [2.234, 6.948, 16.527], [8.721, 1.04, 18.68], [6.96, 9.116, 16.763], [2.219, 2.152, 19.078], [1.181, 7.492, 14.76], [6.716, 4.207, 12.561], [6.92, 1.498, 13.645], [8.671, 7.122, 17.203], [9.925, 9.636, 12.393], [3.427, 7.962, 18.786], [3.557, 8.777, 14.636], [5.719, 6.901, 11.857], [7.182, 5.008, 16.457], [8.653, 9.84, 17.556], [10.458, 9.951, 15.898]]}, "structure_after_r2SCAN": {"cell_angstrom": [10.5, 10.5, 28.0], "elements": "O O O O O O Si O Si Si Si O O O O O Si Si Si O O O O O O Si Si Si O O O Si O O O O Si O O O O Si O O O O Si Si O O Si Si O O Si O O O O O Si Si Si Si O O O Si O O O Si O O Hf O O Hf Hf Hf O O O Hf O O O O Hf O O O Hf O O Hf O O O O Hf O Hf O O Hf O O O O O O Hf Hf Hf O Hf Hf O O O Hf Hf O Hf O O O Hf O Hf O O O O O O O O Hf Hf O O Hf Mg Ag Ag Ag Ag O Mg O O Ag O O Ag", "tags": "0100011001001011101011011001110111101000011011110111000011000001101010102222111211211221221221212221112212222111221111111222111212112121212222111111111111111", "positions_angstrom": [[2.609, 7.785, 8.081], [9.066, 5.932, 11.587], [5.663, 5.964, 8.298], [4.306, 8.141, 6.132], [8.296, 1.01, 5.969], [1.889, 4.876, 15.027], [3.901, 10.243, 13.587], [8.242, 5.737, 7.292], [5.286, 4.387, 8.231], [0.396, 2.014, 13.897], [10.488, 8.053, 6.246], [6.395, 3.799, 7.222], [4.968, 0.929, 10.088], [2.153, 3.563, 5.512], [5.34, 3.635, 9.653], [1.738, 9.179, 9.991], [2.896, 4.936, 13.733], [8.825, 5.439, 5.806], [1.238, 7.92, 9.007], [3.838, 4.085, 7.569], [6.048, 2.487, 11.883], [3.892, 6.209, 13.95], [0.274, 1.742, 5.802], [9.276, 2.399, 9.496], [4.114, 8.209, 10.76], [6.728, 1.001, 6.299], [0.624, 3.317, 6.046], [6.69, 9.412, 13.919], [8.038, 6.946, 9.459], [9.871, 10.563, 10.651], [6.477, 1.127, 7.927], [5.978, 0.166, 9.074], [1.496, 2.099, 15.158], [7.524, 10.487, 9.673], [3.416, 2.701, 11.17], [6.797, 8.0, 7.316], [10.412, 3.514, 9.102], [1.538, 8.068, 5.728], [9.853, 0.628, 7.997], [2.889, 5.972, 6.057], [6.051, 10.086, 5.875], [3.001, 9.243, 10.96], [1.16, 3.494, 10.139], [4.785, 4.361, 5.152], [7.844, 8.864, 12.92], [2.202, 4.817, 12.263], [4.948, 2.453, 10.725], [9.088, 0.734, 9.471], [9.567, 6.902, 5.508], [9.604, 4.878, 9.282], [8.651, 6.081, 16.36], [9.434, 6.245, 10.054], [9.976, 4.324, 5.477], [4.895, 9.647, 8.197], [7.15, 6.618, 8.11], [6.222, 2.207, 5.315], [2.957, 10.257, 12.2], [0.428, 6.984, 10.079], [7.487, 4.775, 5.043], [0.604, 3.731, 7.601], [3.409, 4.463, 6.035], [5.507, 8.925, 6.878], [6.265, 3.812, 5.601], [1.982, 3.358, 11.51], [5.4, 9.884, 13.045], [0.049, 7.833, 7.898], [9.849, 3.124, 14.495], [2.859, 7.511, 6.497], [-0.094, 8.15, 12.963], [9.984, 9.557, 5.897], [1.146, 2.429, 12.532], [9.77, 0.587, 6.39], [8.472, 4.01, 20.794], [1.479, 9.261, 20.801], [6.722, 10.674, 21.279], [3.222, 1.615, 22.808], [3.824, 3.602, 13.888], [1.424, 9.186, 18.737], [3.357, 8.816, 16.433], [4.974, 2.762, 22.382], [6.776, 6.22, 13.4], [9.172, 6.144, 14.843], [3.227, 9.306, 22.759], [3.41, 2.682, 15.56], [7.395, 2.846, 17.908], [1.475, 6.539, 20.991], [6.725, 6.865, 22.803], [4.663, 7.08, 16.862], [6.724, 5.424, 21.278], [1.474, 4.011, 20.797], [2.118, 3.717, 17.172], [4.977, 4.008, 20.795], [3.223, 10.674, 21.283], [6.206, 8.228, 14.999], [8.474, 9.258, 20.797], [6.07, 4.195, 17.661], [-0.275, 6.865, 22.806], [4.972, 1.287, 20.994], [6.724, 1.616, 22.804], [4.586, 4.648, 16.185], [0.238, 3.647, 16.212], [4.956, 9.983, 17.102], [8.473, 2.762, 22.379], [3.225, 4.056, 22.753], [3.501, 5.644, 18.978], [1.476, 8.01, 22.383], [1.474, 1.288, 20.993], [-0.277, 1.616, 22.806], [3.226, 6.863, 22.804], [4.685, 2.444, 17.372], [10.078, 2.269, 17.475], [6.748, 0.562, 19.222], [-0.276, 10.675, 21.282], [3.224, 5.424, 21.277], [8.707, 8.656, 18.694], [7.207, 10.522, 14.95], [5.002, 7.324, 18.947], [5.576, 6.289, 15.019], [10.226, 0.577, 13.782], [-0.005, 7.837, 18.828], [6.32, 5.553, 19.057], [4.975, 8.011, 22.379], [1.474, 2.761, 22.381], [-0.277, 9.307, 22.757], [4.895, 0.842, 18.5], [3.104, 0.388, 19.216], [6.682, 8.299, 18.68], [8.474, 1.286, 20.991], [8.815, 7.042, 13.144], [4.972, 9.259, 20.794], [2.948, 5.589, 17.08], [10.175, 10.498, 19.214], [4.975, 6.536, 20.989], [1.802, 9.946, 16.932], [6.721, 9.307, 22.754], [3.941, 1.03, 14.555], [6.724, 4.058, 22.755], [9.676, 5.096, 17.117], [10.221, 4.058, 22.752], [-0.276, 5.426, 21.279], [8.475, 8.011, 22.382], [8.475, 6.538, 20.992], [2.022, 7.241, 16.522], [8.636, 1.396, 18.486], [6.809, 9.345, 16.598], [1.734, 2.362, 18.888], [0.98, 7.716, 14.702], [6.51, 4.356, 12.559], [7.144, 1.79, 13.652], [8.465, 7.566, 16.955], [9.726, 9.876, 12.378], [3.253, 8.328, 18.663], [3.364, 9.009, 14.471], [5.544, 7.127, 11.817], [7.102, 5.384, 16.277], [8.418, 10.217, 17.409], [10.245, 10.1, 15.817]]}, "run_times": ["melt and quench of 2 cells with the learned potential PET-MAD, 64 runs (157 atoms): 2,581 to 6,597 s each on 4 vCPUs (AMD EPYC, Intel Xeon).", "r²SCAN relaxation, 125 runs (157 atoms): 120 to 1,118 s each on 16 vCPUs (AMD EPYC, Intel Xeon).", "HSE06 single point, 4 runs (157 atoms): 373 to 488 s each on 16 vCPUs (AMD EPYC)."]}